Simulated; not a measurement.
{"material": "amorphous Co₇₆B₂₄", "nominal_atomic_percent": {"B": 24.0, "Co": 76.0}, "how_its_cells_were_made": "The learned potential PET-OMat-S 1.0 cooled 4 melts of about 100 atoms (starting temperature 2500 to 2600 K) at 69 to 73 K/ps, with its pressure corrected to DFT's, to 45% of their starting temperature, and then to 300 K in a few ps. VASP, in r²SCAN at one k-point, with collinear spin from a ferromagnetic start, then relaxed each glass's atoms and volume at 0 K. So fast a quench leaves more disorder than a real glass has, and the composition may really crystallise or unmix.", "cell": "Number 4 of 4. One cell's values scatter about the glass's.", "atoms_in_the_cell": {"B": 24, "Co": 76}, "structure": {"method": "A learned potential's quench, relaxed in r²SCAN by VASP.", "cubic_cell_side_angstrom": 9.836, "positions_angstrom": {"B": [[9.7, 3.99, 0.51], [2.03, 7.14, 4.0], [3.62, 4.9, 5.14], [6.67, 9.51, 4.99], [8.81, 7.53, 3.99], [4.82, 5.66, 3.82], [7.26, 6.7, 6.44], [1.78, 9.23, 6.32], [0.39, 7.68, 1.52], [9.52, 2.53, 9.18], [0.64, 6.69, 8.61], [1.04, 5.56, 7.15], [4.2, 7.38, 7.03], [7.58, 9.13, 0.55], [8.7, 0.45, 6.95], [7.49, 3.2, 1.96], [6.41, 4.59, 9.02], [5.44, 4.49, 7.5], [3.82, 8.92, 2.52], [0.44, 2.22, 5.33], [0.29, 4.6, 4.12], [2.51, 1.94, 8.16], [4.64, 4.75, 2.15], [6.39, 0.53, 3.47]], "Co": [[5.46, 3.02, 0.97], [1.61, 3.13, 9.68], [0.44, 6.31, 3.18], [5.86, 8.04, 6.07], [9.45, 9.66, 1.38], [2.87, 5.38, 3.3], [4.41, 1.23, 7.64], [3.84, 3.49, 8.69], [1.04, 0.82, 9.64], [0.53, 8.7, 3.21], [4.29, 3.24, 6.27], [2.59, 9.68, 8.22], [9.15, 6.63, 7.15], [4.52, 3.55, 3.89], [5.08, 8.84, 8.22], [6.67, 7.3, 3.93], [9.48, 2.17, 1.43], [0.25, 0.24, 5.36], [7.8, 3.35, 0.0], [6.82, 3.32, 5.58], [0.62, 7.72, 5.37], [2.46, 9.15, 4.27], [6.66, 0.51, 7.09], [7.35, 1.14, 1.61], [3.36, 1.42, 3.81], [6.1, 2.69, 8.18], [2.05, 3.34, 4.53], [8.22, 7.26, 1.96], [3.57, 1.45, 0.12], [3.65, 7.2, 9.11], [7.92, 1.28, 5.13], [3.13, 2.89, 1.98], [5.73, 5.49, 5.63], [6.58, 5.32, 1.19], [8.24, 2.49, 7.37], [8.23, 8.52, 5.78], [9.06, 7.93, 9.61], [2.5, 1.38, 6.02], [1.03, 3.9, 2.33], [4.07, 9.02, 0.56], [4.81, 0.98, 2.11], [1.99, 3.65, 7.05], [8.16, 9.4, 3.45], [8.08, 5.87, 9.36], [2.77, 5.11, 1.1], [2.2, 5.34, 8.79], [6.64, 4.82, 3.39], [8.7, 4.81, 2.05], [4.7, 5.35, 9.81], [9.73, 4.45, 8.39], [1.67, 5.61, 5.34], [0.9, 1.49, 3.39], [0.59, 1.7, 7.45], [7.57, 4.8, 7.24], [6.44, 2.45, 3.42], [8.37, 5.67, 4.84], [7.44, 8.36, 8.06], [5.85, 6.44, 7.95], [8.46, 0.74, 9.08], [6.21, 7.5, 0.21], [8.79, 3.11, 3.8], [3.68, 5.48, 7.06], [0.19, 8.95, 7.66], [3.8, 9.18, 6.22], [5.29, 1.35, 5.3], [9.68, 3.98, 6.0], [1.59, 8.21, 9.74], [0.58, 5.91, 0.67], [5.97, 0.63, 9.61], [2.41, 7.54, 2.04], [4.74, 6.87, 2.18], [4.89, 9.09, 4.09], [2.18, 0.24, 1.78], [3.8, 7.02, 4.98], [6.18, 8.84, 2.03], [2.11, 7.39, 7.27]]}}, "density": {"method": "The volume that VASP's r²SCAN gave after the learned potential's quench.", "known_error": "Against 31 measured amorphous metals it was 3% high on average, and its root-mean-square error in a change was 9%.", "g_per_cm3": 8.27}}